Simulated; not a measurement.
{"formula": "VSe", "space_group": "P6_3/mmc", "property": "pair of antisites", "of": {"defect": "Se and V on each other's sites", "ends_as": "another defect, in which an exchanged atom lies far from the site that it was given", "charge": 0}, "method": {"name": "r²SCAN supercell, relaxed in a fixed cell", "program": "dft", "known_error": "It wasn't checked against measurement; in seven tests a larger cell changed it by up to 0.34 eV, and may change it by more where the two atoms aren't neighbours or leave their sites."}, "notes": ["Those differ slightly, which adds to the error of any difference between the runs, and can by itself fail a check.", "Two nearby atoms of unlike elements, from among Se and V, were exchanged in an antiferromagnetic supercell of 64 atoms that repeats every 11.6 Å, and all atoms were relaxed in the fixed cell.", "Only the neutral defect was calculated, though in a crystal with a gap a charged one may cost less.", "The remaining notes are on the crystal's structure and ground state.", "A non-collinear magnetic order, of which none was calculated, may be lower.", "r²SCAN can choose the wrong magnetic order, or give one to a crystal that really has none."], "caution": "The crystal's structure or ground state is in some doubt; see the notes after the results.", "values": {"energy_to_exchange_two_nearby_atoms_eV": 8.61}, "structure": {"cell": {"a": 3.75, "c": 6.049}, "sites": [["V", "2a", 0, 0, 0], ["Se", "2c", "1/3", "2/3", 0.25]], "relaxed_in": "r²SCAN", "starting_structure": "a measured one from the Crystallography Open Database"}, "ground_state": {"method": "r²SCAN", "program": "dft", "energy_above_hull_meV_per_atom": 0, "magnetic_order": "antiferromagnetic"}, "notes_on_the_results": {"notes": ["The cheapest pair that stays exchanged is Se–V (5.02 Å), whose exchange takes 8.61 eV.", "The exchanged Se ends 1.7 Å from the site that it was given, so the energy is that of what the swap turns into, and not of a plain pair of antisites. The distances that shorten by 0.4 Å or more, to under 3.6 Å, are 3 Se–V from 3.72 to 2.52 Å, 1 Se–V from 3.77 to 3.02 Å, 1 V–V from 3.85 to 3.39 Å, 1 Se–V from 3.64 to 3.10 Å, 1 Se–Se from 3.64 to 3.07 Å, 1 Se–Se from 3.77 to 3.17 Å and 1 more, which may include new bonds. Besides, 2 Se move by 1.2 to 1.7 Å.", "The exchanged atoms' moments: V −1.4 μB, against −2.4 on its own site. Each is counted in a sphere whose size follows the atom's shortest bond, so part of a change can come from that. The crystal's gap in r²SCAN is 1.32 eV, and the swap leaves 5.0 empty states in it, about 0.7 eV above the valence band (from 0.4 to 1.0 eV in this cell). Further empty levels lie down to about 0.3 eV under the conduction band.", "A learned potential (PET-OMat) gave DFT its first guesses. It also pushed the atoms around this pair to look for other minima, and the lowest that it reached in that way led DFT to a higher form. Also relaxed: Se–V (4.64 Å) from a pushed guess, 0.50 eV higher; Se–V (4.68 Å) from its first guess, 0.61 eV higher; Se–V (4.44 Å) from its first guess, 0.74 eV higher; Se–V (5.02 Å) from a pushed guess, 0.74 eV higher; Se–V (4.44 Å) from a pushed guess, 0.93 eV higher; Se–V (4.64 Å) from its first guess, 0.95 eV higher; Se–V (4.68 Å) from a pushed guess, 1.25 eV higher. Se–V (2.63 Å) and Se–V (2.64 Å) don't count, since on relaxing one of the two atoms goes back to its own site. The relaxation kept any symmetry that the pair has, which may be all that stops its atoms from going back.", "The remaining notes are on the crystal's structure and ground state.", "Its volume ends 11% larger than in the measured structure from which it began, which is beyond the usual error.", "In its magnetic order, a distortion strains the crystal by up to 0.9% and shifts atoms by up to 0.08 Å, which is averaged out in the structure that is given.", "Without a U, the gap in r²SCAN of a compound with moments on an open d shell can be several times too narrow."]}, "run_times": {"this_property": ["The learned potential PET-OMat, relaxations of a supercell with an antisite pair, 2 runs (64 atoms): 30 s (2 defect positions) and 57 s (4 defect positions) on 16 vCPUs.", "r²SCAN relaxation in a fixed cell, 10 runs (64 atoms, 8 k-points, spin-polarised): from 2.3 min (5 steps) to 17 min (22 steps) on 16 vCPUs (AMD EPYC), summing to 83 min.", "r²SCAN single point, 15 runs (64 atoms, spin-polarised): from 74 s (8 k-points) to 2.9 min (16 k-points) on 16 vCPUs (AMD EPYC), summing to 29 min.", "r²SCAN single point, 2 runs (16 atoms, spin-polarised): 17 s (32 k-points) and 24 s (64 k-points) on 4 vCPUs (AMD EPYC).", "r²SCAN single point, with its SCF unconverged, 2 runs (64 atoms, 8 k-points, spin-polarised): 17 to 27 min each on 16 vCPUs (AMD EPYC).", "r²SCAN single point, 2 runs (64 atoms, 8 k-points, spin-polarised): 18 to 29 min each on 32 vCPUs (AMD EPYC).", "r²SCAN relaxation in a fixed cell, 2 runs (64 atoms, 8 k-points, spin-polarised): 36 min (11 steps) and 45 min (13 steps) on 16 vCPUs (AMD EPYC).", "Together these used 89 vCPU-hours.", "Its runs, timed or not, include those on the perfect crystal."]}}